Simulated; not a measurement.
{"material": "amorphous Dy₀.₈Mg₀.₂O₁.₄ on InP", "family": "amorphous insulators on silicon, germanium and other cubic channels", "design": {"channel": "InP", "host": "Dy", "guest": "Mg", "share": 0.2, "nitrogen": 0}, "what": "one periodic stack of amorphous Dy₀.₈Mg₀.₂O₁.₄ and InP(001), with two interfaces", "formula": "Dy48In48Mg12O96P40", "method": "A stack is periodic, with two abrupt interfaces on InP(001), and has no native oxide, interlayer, hydrogen or fixed charge. Both of the channel's faces end in In. The insulator has just enough extra anions to take the electrons of the faces' cut bonds. The insulator was melted and quenched between the faces by the learned potential PET-MAD, with every mass set to 25 u, under restraints that keep the channel whole, its back bonds free of anions, the anions apart and the film unpolarised. Then r²SCAN relaxed it for up to about eight steps at one k-point, with the channel's inner planes held, and lined up the two sides by the potentials at their atoms. The insulator's edges are medians over 6 cells of the glass alone, which PET-MAD quenched and r²SCAN relaxed. They are from PBE0 with 1/ε∞ of exact exchange, in one snapshot of PET-MAD's zero-point and 300 K vibrations. The channel's edges are HSE06's at r²SCAN's lattice, with the valence edge raised as spin–orbit coupling raises r²SCAN's. The code is our DFT code, but for the channel's lattice and spin–orbit shift and the glass's ε∞, which are VASP's.", "check_against_measurements": {"summary": "This method failed its check, against internal photoemission from one group on 12 channels and photoemission from seven groups on silicon. Between channels, a change in the insulator's conduction edge over the channel's valence edge was 0.68 eV off (root mean square), where 0.5 was allowed and predicting no change gives 0.70. A change of insulator was 0.69 eV off for electrons, against 0.64, and 0.87 for holes, against 0.92. Without silica, both were about twice as far off as predicting no change. Against internal photoemission, the conduction edges of insulators other than silica lay 0.5 eV too low on silicon, on average, and 0.5 eV too high on germanium. Barriers for holes were 0.7 eV too high on average, and Al₂O₃'s and HfO₂'s on silicon 0.9 to 2.3 eV too high. Nine of the alloy channels weren't compared, SiGe among them. The channel's gap, which the barrier for electrons subtracts, is unchecked, as are the density, the permittivity and the bonds.", "properties": {}}, "known_limit": "Where our DFT code holds a lanthanide's 4f shell in the core, it uses pslibrary's PAW files with an added f projector. That projector was set by agreement with VASP, so a repeat in VASP isn't wholly independent.", "caveats": ["The potential feels no long-range field, and it sets where the ions near the interface end up, and so the interface's dipole. Melting eight pairs again in r²SCAN moved their mean barriers by up to 0.7 eV, and the standard errors leave that out.", "A stack has a gap if r²SCAN gives it over 0.3 eV at its one k-point. The others are averaged in, and the mean is unsound if they are the majority.", "The learned potential treated Dy as Y. DFT has Dy with its 4f shell in the core, so the edges leave out any 4f levels.", "By our own rule, a cell is partly crystallised if its cations' strongest Bragg peak is over half a perfect crystal's. Glassy ones have 0.15 to 0.4 of it, and some lie between.", "The hybrid's gaps of these glasses can miss those of real films by about 2 eV either way. Silica's is 9.9 eV against a measured 8.9 (Afanas'ev and Stesmans, 2000)."], "this_stack": {"electron_barrier_ev": 2.181, "hole_barrier_ev": 1.912, "r2scan_gap_at_one_k_point_ev": 1.686}, "mean_of_all_stacks": {"electron_barrier_ev": 2.198, "hole_barrier_ev": 1.894, "percent_with_a_gap": 100.0}, "partly_crystallised": false, "strongest_bragg_peak_of_the_cations": 0.424, "mean_atom_of_the_channel_faces": {"bonds_to_insulator_anions": 2.312, "bonds_to_insulator_cations": 0.062, "bonds_along_the_face": 0.0, "share_with_under_four_bonds": 0.0}, "largest_force_left_ev_angstrom": 0.044, "quench_ps": 14.1, "structure_from_learned_potential": {"lattice_angstrom": [[11.81, 0.0, 0.0], [0.0, 11.81, 0.0], [0.0, 0.0, 32.91]], "sites_fractional": [["In", 0.0442, 0.9989, 0.4687], ["In", 0.2585, 0.2474, 0.4439], ["In", 0.9973, 0.5355, 0.4517], ["In", 0.2589, 0.7479, 0.4514], ["In", 0.5156, 0.0426, 0.4451], ["In", 0.7517, 0.233, 0.4401], ["In", 0.4882, 0.4634, 0.469], ["In", 0.7734, 0.7884, 0.4406], ["P", 0.1141, 0.3807, 0.41], ["P", 0.3778, 0.1316, 0.3974], ["P", 0.138, 0.8836, 0.4089], ["P", 0.391, 0.614, 0.4119], ["P", 0.6212, 0.3775, 0.4081], ["P", 0.8965, 0.1091, 0.4068], ["P", 0.6189, 0.8896, 0.4027], ["P", 0.8732, 0.6359, 0.4007], ["In", 0.9986, 0.2499, 0.3606], ["In", 0.2504, 0.9987, 0.3579], ["In", 0.0098, 0.76, 0.3596], ["In", 0.2533, 0.5035, 0.3629], ["In", 0.508, 0.2604, 0.3573], ["In", 0.7581, 0.0069, 0.3586], ["In", 0.4979, 0.7461, 0.3609], ["In", 0.7464, 0.4986, 0.3599], ["P", 0.125, 0.125, 0.314], ["P", 0.375, 0.375, 0.314], ["P", 0.125, 0.625, 0.314], ["P", 0.375, 0.875, 0.314], ["P", 0.625, 0.125, 0.314], ["P", 0.875, 0.375, 0.314], ["P", 0.625, 0.625, 0.314], ["P", 0.875, 0.875, 0.314], ["In", 0.0, 0.0, 0.2691], ["In", 0.25, 0.25, 0.2691], ["In", 0.0, 0.5, 0.2691], ["In", 0.25, 0.75, 0.2691], ["In", 0.5, 0.0, 0.2691], ["In", 0.75, 0.25, 0.2691], ["In", 0.5, 0.5, 0.2691], ["In", 0.75, 0.75, 0.2691], ["P", 0.125, 0.375, 0.2243], ["P", 0.375, 0.125, 0.2243], ["P", 0.125, 0.875, 0.2243], ["P", 0.375, 0.625, 0.2243], ["P", 0.625, 0.375, 0.2243], ["P", 0.875, 0.125, 0.2243], ["P", 0.625, 0.875, 0.2243], ["P", 0.875, 0.625, 0.2243], ["In", 0.0, 0.25, 0.1794], ["In", 0.25, 0.0, 0.1794], ["In", 0.0, 0.75, 0.1794], ["In", 0.25, 0.5, 0.1794], ["In", 0.5, 0.25, 0.1794], ["In", 0.75, 0.0, 0.1794], ["In", 0.5, 0.75, 0.1794], ["In", 0.75, 0.5, 0.1794], ["P", 0.125, 0.125, 0.1346], ["P", 0.375, 0.375, 0.1346], ["P", 0.125, 0.625, 0.1346], ["P", 0.375, 0.875, 0.1346], ["P", 0.625, 0.125, 0.1346], ["P", 0.875, 0.375, 0.1346], ["P", 0.625, 0.625, 0.1346], ["P", 0.875, 0.875, 0.1346], ["In", 0.0044, 0.9911, 0.0894], ["In", 0.2507, 0.2504, 0.0923], ["In", 0.9996, 0.4983, 0.0883], ["In", 0.2499, 0.7508, 0.0909], ["In", 0.5097, 0.9931, 0.0886], ["In", 0.7498, 0.2509, 0.0891], ["In", 0.5106, 0.4927, 0.0891], ["In", 0.7529, 0.7476, 0.0848], ["P", 0.1329, 0.3728, 0.0438], ["P", 0.3814, 0.13, 0.0508], ["P", 0.1364, 0.8744, 0.0435], ["P", 0.3888, 0.6328, 0.0488], ["P", 0.6202, 0.3613, 0.0401], ["P", 0.8731, 0.1183, 0.0459], ["P", 0.6365, 0.8814, 0.0354], ["P", 0.8759, 0.6114, 0.0367], ["In", 0.0347, 0.202, 0.0074], ["In", 0.2739, 0.0157, 0.0005], ["In", 0.0302, 0.7316, 0.0002], ["In", 0.2794, 0.4989, 0.0056], ["In", 0.4699, 0.2433, 0.9924], ["In", 0.7384, 0.0442, 0.988], ["In", 0.4807, 0.769, 0.9984], ["In", 0.7443, 0.4727, 0.992], ["O", 0.9592, 0.0927, 0.5181], ["O", 0.2032, 0.4391, 0.8051], ["O", 0.8287, 0.168, 0.8568], ["O", 0.2976, 0.6941, 0.7834], ["Mg", 0.8697, 0.5593, 0.7341], ["Dy", 0.0104, 0.2701, 0.5095], ["O", 0.9361, 0.0841, 0.6332], ["O", 0.2435, 0.1909, 0.7681], ["O", 0.3765, 0.6405, 0.6936], ["O", 0.2381, 0.9813, 0.5809], ["O", 0.5419, 0.3192, 0.5585], ["O", 0.6502, 0.1171, 0.4794], ["Mg", 0.4981, 0.9706, 0.7027], ["Mg", 0.2822, 0.2947, 0.815], ["O", 0.1636, 0.4171, 0.9029], ["Mg", 0.4857, 0.51, 0.9345], ["Dy", 0.5771, 0.3239, 0.6288], ["O", 0.9599, 0.8118, 0.9507], ["O", 0.7473, 0.509, 0.6937], ["O", 0.48, 0.0921, 0.7495], ["O", 0.6915, 0.4156, 0.8449], ["Mg", 0.8774, 0.8056, 0.6065], ["Dy", 0.4843, 0.0213, 0.9234], ["O", 0.5895, 0.1207, 0.9697], ["Dy", 0.2275, 0.7973, 0.5679], ["Mg", 0.341, 0.5666, 0.6349], ["O", 0.3615, 0.1584, 0.5581], ["O", 0.8622, 0.0854, 0.945], ["O", 0.9079, 0.5795, 0.5052], ["Dy", 0.5646, 0.8137, 0.6136], ["O", 0.1464, 0.8619, 0.8939], ["O", 0.826, 0.9925, 0.7968], ["O", 0.5794, 0.6919, 0.5625], ["O", 0.3245, 0.4185, 0.6002], ["O", 0.9196, 0.3367, 0.5629], ["Dy", 0.3081, 0.8024, 0.6736], ["Dy", 0.3613, 0.0838, 0.6209], ["O", 0.0804, 0.9395, 0.7907], ["O", 0.9331, 0.3895, 0.8605], ["O", 0.0614, 0.1348, 0.8889], ["O", 0.3149, 0.1999, 0.8614], ["O", 0.8989, 0.7144, 0.6647], ["Dy", 0.7912, 0.005, 0.5198], ["Dy", 0.2191, 0.3472, 0.6505], ["Dy", 0.7943, 0.5018, 0.8935], ["O", 0.0198, 0.715, 0.8276], ["O", 0.5047, 0.5033, 0.6351], ["Dy", 0.912, 0.2418, 0.9116], ["O", 0.7565, 0.674, 0.8677], ["O", 0.6934, 0.773, 0.4959], ["O", 0.5463, 0.1389, 0.6169], ["Mg", 0.8945, 0.0882, 0.7489], ["O", 0.3211, 0.9409, 0.8073], ["Mg", 0.2825, 0.0435, 0.524], ["O", 0.3318, 0.7635, 0.5105], ["O", 0.7331, 0.1463, 0.5612], ["O", 0.5813, 0.937, 0.5601], ["O", 0.4527, 0.4713, 0.8772], ["O", 0.5253, 0.6952, 0.8302], ["Dy", 0.8336, 0.3092, 0.8117], ["Dy", 0.7302, 0.0718, 0.6316], ["O", 0.9727, 0.581, 0.9047], ["O", 0.4629, 0.678, 0.9422], ["Dy", 0.2136, 0.2314, 0.9154], ["O", 0.1212, 0.214, 0.6112], ["Mg", 0.038, 0.5881, 0.6688], ["O", 0.265, 0.3917, 0.7199], ["O", 0.1123, 0.8999, 0.519], ["O", 0.8024, 0.6977, 0.7604], ["Dy", 0.6812, 0.5858, 0.8008], ["Dy", 0.9755, 0.7636, 0.5208], ["O", 0.1403, 0.735, 0.6982], ["Dy", 0.4553, 0.8207, 0.7816], ["O", 0.9083, 0.9334, 0.8704], ["O", 0.1906, 0.5319, 0.6587], ["Mg", 0.087, 0.1247, 0.6615], ["O", 0.0501, 0.27, 0.6874], ["O", 0.155, 0.9957, 0.6885], ["O", 0.1249, 0.0746, 0.9746], ["O", 0.4407, 0.9274, 0.6484], ["O", 0.7609, 0.1928, 0.7569], ["Dy", 0.9167, 0.8315, 0.784], ["O", 0.388, 0.3147, 0.4785], ["Dy", 0.7214, 0.0143, 0.8615], ["Dy", 0.1894, 0.8059, 0.8289], ["Dy", 0.5183, 0.8201, 0.5148], ["O", 0.1594, 0.6135, 0.975], ["O", 0.3368, 0.2067, 0.6693], ["Dy", 0.6585, 0.0319, 0.7602], ["O", 0.6348, 0.698, 0.6625], ["O", 0.9512, 0.4827, 0.6307], ["O", 0.3977, 0.4037, 0.9711], ["Dy", 0.9344, 0.2881, 0.6279], ["Dy", 0.1022, 0.3308, 0.7471], ["O", 0.5517, 0.3516, 0.6999], ["O", 0.3501, 0.7253, 0.6115], ["O", 0.2504, 0.6502, 0.8657], ["O", 0.8522, 0.6638, 0.5747], ["Dy", 0.0424, 0.0129, 0.5775], ["O", 0.579, 0.9668, 0.8166], ["Dy", 0.0219, 0.9775, 0.9291], ["O", 0.0338, 0.5167, 0.7279], ["O", 0.1141, 0.6545, 0.5547], ["O", 0.174, 0.1461, 0.4891], ["O", 0.4486, 0.2901, 0.8009], ["Dy", 0.5735, 0.7556, 0.8905], ["O", 0.8985, 0.9256, 0.723], ["O", 0.6311, 0.4982, 0.51], ["Dy", 0.0258, 0.8628, 0.6775], ["O", 0.3534, 0.144, 0.9525], ["O", 0.4177, 0.8651, 0.8901], ["Mg", 0.2154, 0.5662, 0.5163], ["Dy", 0.4051, 0.2628, 0.7304], ["Dy", 0.9274, 0.7526, 0.8866], ["O", 0.6439, 0.9166, 0.9112], ["O", 0.7559, 0.2614, 0.6531], ["Dy", 0.3837, 0.5681, 0.8237], ["Dy", 0.5432, 0.1255, 0.5459], ["Dy", 0.7268, 0.3344, 0.7154], ["O", 0.129, 0.6409, 0.4717], ["O", 0.36, 0.8948, 0.7269], ["Dy", 0.9913, 0.5169, 0.5649], ["O", 0.7972, 0.4468, 0.7696], ["O", 0.7017, 0.4495, 0.5931], ["Dy", 0.2239, 0.5801, 0.7284], ["Dy", 0.9919, 0.0699, 0.8321], ["O", 0.8907, 0.9013, 0.5584], ["O", 0.8463, 0.3145, 0.4843], ["O", 0.741, 0.8817, 0.63], ["O", 0.6683, 0.0165, 0.6924], ["Dy", 0.3116, 0.333, 0.5427], ["O", 0.0556, 0.2853, 0.9534], ["O", 0.4338, 0.9949, 0.4983], ["Dy", 0.0476, 0.4712, 0.95], ["O", 0.985, 0.2027, 0.7818], ["O", 0.8961, 0.8839, 0.4733], ["O", 0.1334, 0.4136, 0.5265], ["Dy", 0.228, 0.0088, 0.7517], ["O", 0.0532, 0.8504, 0.6119], ["Dy", 0.7772, 0.5776, 0.6335], ["Dy", 0.4303, 0.0884, 0.8203], ["Dy", 0.5142, 0.5172, 0.5665], ["Mg", 0.7288, 0.6357, 0.5291], ["Dy", 0.7394, 0.8231, 0.6965], ["Dy", 0.0977, 0.5186, 0.8539], ["Dy", 0.5339, 0.3212, 0.8574], ["Dy", 0.7329, 0.3413, 0.5395], ["O", 0.3675, 0.8885, 0.9717], ["O", 0.5943, 0.8558, 0.7389], ["O", 0.5549, 0.1344, 0.873], ["O", 0.3754, 0.5107, 0.5201], ["O", 0.5317, 0.5516, 0.7669], ["O", 0.653, 0.5171, 0.9401], ["Dy", 0.5462, 0.5594, 0.6984], ["O", 0.8591, 0.4021, 0.949], ["Dy", 0.2903, 0.7651, 0.9202]]}, "structure_after_r2scan": {"lattice_angstrom": [[11.81, 0.0, 0.0], [0.0, 11.81, 0.0], [0.0, 0.0, 32.91]], "sites_fractional": [["In", 0.0321, 0.9983, 0.4696], ["In", 0.2499, 0.2456, 0.4447], ["In", 0.9906, 0.5344, 0.4524], ["In", 0.2518, 0.7468, 0.4525], ["In", 0.5096, 0.0431, 0.4462], ["In", 0.7465, 0.231, 0.441], ["In", 0.4789, 0.4624, 0.4695], ["In", 0.7666, 0.7883, 0.4406], ["P", 0.1103, 0.3819, 0.41], ["P", 0.3724, 0.1315, 0.398], ["P", 0.1324, 0.8839, 0.4099], ["P", 0.3872, 0.615, 0.4125], ["P", 0.6167, 0.3767, 0.4088], ["P", 0.893, 0.1091, 0.4072], ["P", 0.6144, 0.8922, 0.4024], ["P", 0.8689, 0.6359, 0.4008], ["In", 0.9973, 0.249, 0.3611], ["In", 0.248, 0.9961, 0.3585], ["In", 0.008, 0.7584, 0.3604], ["In", 0.2517, 0.5026, 0.3636], ["In", 0.5057, 0.2583, 0.358], ["In", 0.7564, 0.0059, 0.3589], ["In", 0.4964, 0.745, 0.3614], ["In", 0.7439, 0.4961, 0.3605], ["P", 0.125, 0.125, 0.314], ["P", 0.375, 0.375, 0.314], ["P", 0.125, 0.625, 0.314], ["P", 0.375, 0.875, 0.314], ["P", 0.625, 0.125, 0.314], ["P", 0.875, 0.375, 0.314], ["P", 0.625, 0.625, 0.314], ["P", 0.875, 0.875, 0.314], ["In", 0.0, 0.0, 0.2691], ["In", 0.25, 0.25, 0.2691], ["In", 0.0, 0.5, 0.2691], ["In", 0.25, 0.75, 0.2691], ["In", 0.5, 0.0, 0.2691], ["In", 0.75, 0.25, 0.2691], ["In", 0.5, 0.5, 0.2691], ["In", 0.75, 0.75, 0.2691], ["P", 0.125, 0.375, 0.2243], ["P", 0.375, 0.125, 0.2243], ["P", 0.125, 0.875, 0.2243], ["P", 0.375, 0.625, 0.2243], ["P", 0.625, 0.375, 0.2243], ["P", 0.875, 0.125, 0.2243], ["P", 0.625, 0.875, 0.2243], ["P", 0.875, 0.625, 0.2243], ["In", 0.0, 0.25, 0.1794], ["In", 0.25, 0.0, 0.1794], ["In", 0.0, 0.75, 0.1794], ["In", 0.25, 0.5, 0.1794], ["In", 0.5, 0.25, 0.1794], ["In", 0.75, 0.0, 0.1794], ["In", 0.5, 0.75, 0.1794], ["In", 0.75, 0.5, 0.1794], ["P", 0.125, 0.125, 0.1346], ["P", 0.375, 0.375, 0.1346], ["P", 0.125, 0.625, 0.1346], ["P", 0.375, 0.875, 0.1346], ["P", 0.625, 0.125, 0.1346], ["P", 0.875, 0.375, 0.1346], ["P", 0.625, 0.625, 0.1346], ["P", 0.875, 0.875, 0.1346], ["In", 0.0008, 0.9938, 0.0886], ["In", 0.2498, 0.2511, 0.0922], ["In", 0.998, 0.4988, 0.0878], ["In", 0.2484, 0.7517, 0.0905], ["In", 0.5087, 0.994, 0.088], ["In", 0.7506, 0.2491, 0.0879], ["In", 0.5093, 0.4937, 0.0886], ["In", 0.7522, 0.7479, 0.0844], ["P", 0.1299, 0.3705, 0.0435], ["P", 0.3782, 0.1293, 0.0503], ["P", 0.1334, 0.8748, 0.043], ["P", 0.3851, 0.6326, 0.0477], ["P", 0.6158, 0.3594, 0.0398], ["P", 0.8651, 0.1115, 0.0432], ["P", 0.632, 0.8799, 0.0341], ["P", 0.8725, 0.6109, 0.0361], ["In", 0.0281, 0.201, 0.007], ["In", 0.2671, 0.0171, 0.9999], ["In", 0.0262, 0.7315, 0.9995], ["In", 0.2726, 0.4994, 0.005], ["In", 0.4628, 0.2445, 0.9919], ["In", 0.7261, 0.034, 0.9827], ["In", 0.4731, 0.7704, 0.997], ["In", 0.7372, 0.4728, 0.9912], ["O", 0.948, 0.0907, 0.5198], ["O", 0.1946, 0.4402, 0.8048], ["O", 0.818, 0.1682, 0.8561], ["O", 0.2869, 0.6942, 0.7836], ["Mg", 0.8566, 0.5589, 0.734], ["Dy", 0.0002, 0.2679, 0.5113], ["O", 0.9196, 0.0845, 0.6333], ["O", 0.2308, 0.1907, 0.7677], ["O", 0.3643, 0.6378, 0.6935], ["O", 0.2272, 0.979, 0.5811], ["O", 0.5276, 0.3186, 0.5587], ["O", 0.6433, 0.119, 0.4804], ["Mg", 0.4859, 0.9682, 0.7028], ["Mg", 0.2698, 0.2932, 0.8151], ["O", 0.1531, 0.4153, 0.9024], ["Mg", 0.4782, 0.5112, 0.9336], ["Dy", 0.5645, 0.3214, 0.6291], ["O", 0.9533, 0.8114, 0.9502], ["O", 0.7337, 0.5076, 0.6936], ["O", 0.4665, 0.0908, 0.7507], ["O", 0.6819, 0.4166, 0.8442], ["Mg", 0.8686, 0.803, 0.6077], ["Dy", 0.4727, 0.0249, 0.923], ["O", 0.5804, 0.1227, 0.9681], ["Dy", 0.218, 0.7952, 0.5678], ["Mg", 0.3282, 0.5632, 0.6351], ["O", 0.3507, 0.1556, 0.5584], ["O", 0.8516, 0.0825, 0.9419], ["O", 0.9, 0.5796, 0.5053], ["Dy", 0.5582, 0.8144, 0.614], ["O", 0.1387, 0.8643, 0.8931], ["O", 0.8127, 0.9928, 0.7973], ["O", 0.5699, 0.6922, 0.563], ["O", 0.3117, 0.4146, 0.6009], ["O", 0.9077, 0.3369, 0.5633], ["Dy", 0.2969, 0.7989, 0.6734], ["Dy", 0.3495, 0.0818, 0.6213], ["O", 0.0678, 0.938, 0.7904], ["O", 0.9234, 0.389, 0.8597], ["O", 0.0503, 0.1355, 0.8882], ["O", 0.3013, 0.1953, 0.861], ["O", 0.888, 0.7103, 0.6659], ["Dy", 0.7776, 0.0032, 0.5227], ["Dy", 0.2057, 0.3432, 0.651], ["Dy", 0.7851, 0.5021, 0.8927], ["O", 0.0094, 0.7146, 0.8282], ["O", 0.4936, 0.5008, 0.6351], ["Dy", 0.9027, 0.2423, 0.9109], ["O", 0.7471, 0.6757, 0.8675], ["O", 0.6814, 0.7651, 0.4943], ["O", 0.5338, 0.1357, 0.6162], ["Mg", 0.8803, 0.0867, 0.7492], ["O", 0.3085, 0.9404, 0.8067], ["Mg", 0.2725, 0.041, 0.5241], ["O", 0.3249, 0.7674, 0.5111], ["O", 0.7227, 0.1502, 0.5624], ["O", 0.5877, 0.9377, 0.5585], ["O", 0.4431, 0.4697, 0.8768], ["O", 0.5146, 0.6944, 0.8304], ["Dy", 0.8231, 0.3096, 0.8111], ["Dy", 0.719, 0.0703, 0.6323], ["O", 0.9634, 0.5798, 0.9041], ["O", 0.4565, 0.6806, 0.9403], ["Dy", 0.2027, 0.229, 0.9154], ["O", 0.1076, 0.2095, 0.6118], ["Mg", 0.0256, 0.5834, 0.6694], ["O", 0.2516, 0.3889, 0.7194], ["O", 0.1008, 0.8978, 0.5195], ["O", 0.789, 0.6975, 0.7605], ["Dy", 0.6693, 0.5856, 0.8008], ["Dy", 0.9645, 0.7632, 0.5217], ["O", 0.1307, 0.7312, 0.6986], ["Dy", 0.4427, 0.8204, 0.7822], ["O", 0.8979, 0.9322, 0.8693], ["O", 0.178, 0.5281, 0.659], ["Mg", 0.0685, 0.1227, 0.6624], ["O", 0.0351, 0.2701, 0.6875], ["O", 0.1398, 0.9953, 0.689], ["O", 0.1181, 0.0747, 0.9729], ["O", 0.4304, 0.925, 0.6477], ["O", 0.7471, 0.192, 0.7572], ["Dy", 0.9024, 0.8313, 0.7855], ["O", 0.3802, 0.313, 0.4789], ["Dy", 0.7115, 0.0164, 0.8617], ["Dy", 0.1782, 0.8055, 0.8283], ["Dy", 0.5126, 0.8189, 0.5154], ["O", 0.1521, 0.612, 0.9743], ["O", 0.3272, 0.2055, 0.6696], ["Dy", 0.645, 0.0307, 0.7606], ["O", 0.6233, 0.6972, 0.6624], ["O", 0.9372, 0.4814, 0.6309], ["O", 0.3922, 0.4057, 0.9709], ["Dy", 0.9191, 0.2876, 0.6281], ["Dy", 0.0892, 0.3307, 0.747], ["O", 0.5383, 0.3517, 0.7], ["O", 0.3393, 0.7219, 0.6112], ["O", 0.2416, 0.6515, 0.8656], ["O", 0.8425, 0.6617, 0.575], ["Dy", 0.0324, 0.011, 0.5786], ["O", 0.5676, 0.9637, 0.8175], ["Dy", 0.0134, 0.9775, 0.9282], ["O", 0.0215, 0.5135, 0.7284], ["O", 0.1033, 0.6532, 0.5548], ["O", 0.1633, 0.1436, 0.4891], ["O", 0.4361, 0.2902, 0.8012], ["Dy", 0.5645, 0.7599, 0.8899], ["O", 0.8858, 0.9219, 0.7241], ["O", 0.6213, 0.4949, 0.5107], ["Dy", 0.0147, 0.8575, 0.6792], ["O", 0.3443, 0.1463, 0.9521], ["O", 0.41, 0.8677, 0.8884], ["Mg", 0.204, 0.5614, 0.5171], ["Dy", 0.3921, 0.2626, 0.7306], ["Dy", 0.9171, 0.7516, 0.8866], ["O", 0.6362, 0.9218, 0.9139], ["O", 0.7416, 0.2598, 0.6536], ["Dy", 0.374, 0.5669, 0.8234], ["Dy", 0.5331, 0.125, 0.5465], ["Dy", 0.7128, 0.3335, 0.7155], ["O", 0.123, 0.6385, 0.4719], ["O", 0.3475, 0.8935, 0.7265], ["Dy", 0.9785, 0.5169, 0.5654], ["O", 0.7833, 0.4461, 0.7691], ["O", 0.69, 0.4469, 0.5932], ["Dy", 0.213, 0.5776, 0.7289], ["Dy", 0.9806, 0.0696, 0.8317], ["O", 0.881, 0.8984, 0.5596], ["O", 0.8392, 0.3151, 0.4848], ["O", 0.7322, 0.8796, 0.6314], ["O", 0.6555, 0.0146, 0.693], ["Dy", 0.3046, 0.3308, 0.5432], ["O", 0.0452, 0.2847, 0.9532], ["O", 0.4281, 0.9951, 0.4995], ["Dy", 0.0386, 0.4709, 0.9496], ["O", 0.9721, 0.2018, 0.7814], ["O", 0.884, 0.8841, 0.4747], ["O", 0.1239, 0.4103, 0.5268], ["Dy", 0.2157, 0.0081, 0.7515], ["O", 0.0421, 0.8494, 0.6134], ["Dy", 0.7645, 0.5767, 0.6337], ["Dy", 0.4182, 0.0863, 0.8204], ["Dy", 0.5043, 0.5168, 0.5671], ["Mg", 0.7197, 0.6321, 0.5285], ["Dy", 0.7276, 0.8216, 0.6978], ["Dy", 0.0889, 0.5196, 0.8538], ["Dy", 0.5254, 0.3209, 0.8565], ["Dy", 0.7219, 0.339, 0.5397], ["O", 0.3614, 0.8908, 0.9701], ["O", 0.5811, 0.8546, 0.7393], ["O", 0.545, 0.1348, 0.8724], ["O", 0.3658, 0.5093, 0.5205], ["O", 0.5191, 0.5508, 0.7672], ["O", 0.6458, 0.517, 0.9392], ["Dy", 0.5347, 0.5579, 0.6982], ["O", 0.8508, 0.4026, 0.9478], ["Dy", 0.283, 0.768, 0.9189]]}, "definitions": "The barrier for holes is the channel's valence edge less the insulator's, and that for electrons is the insulator's conduction edge less the channel's. By our own rule, the glass's valence edge passes over one filled level for every 20 anions, which in oxides usually puts it 0.2 to 0.7 eV under the highest, and with nitrogen can put it further. Its conduction edge passes over up to as many empty levels that are spread over fewer than ten atoms.", "run_times": ["r²SCAN and HSE06 on the channel's crystal in our DFT code (8 atoms): 28 s on 16 vCPUs (AMD EPYC).", "melt, quench and vibrations of the glass with PET-MAD, 6 runs (96 atoms): 2,315 to 2,962 s each on 4 vCPUs (AMD EPYC).", "r²SCAN relaxation of the glass in our DFT code, 6 runs (96 atoms): 80 to 726 s each on 16 vCPUs (AMD EPYC, Intel Xeon).", "levels of the glass in our DFT code, once with HSE06 and twice with dielectric-dependent PBE0, 6 runs (96 atoms): 178 to 301 s each on 16 vCPUs (AMD EPYC, Intel Xeon).", "melt and quench of the insulator on the channel with PET-MAD, 10 runs (244 atoms): 719 to 1,445 s each on 16 vCPUs (AMD EPYC, Intel Xeon).", "r²SCAN relaxation of the stack in our DFT code, 10 runs (244 atoms): 234 to 783 s each on 16 vCPUs (AMD EPYC, Intel Xeon)."]}